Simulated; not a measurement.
{"series": "Rh(CH3C(O)CHC(CH2)O)(CO)2* → Rh(CO)2* + CH3C(O)CHC(CH2)O*, on the clean faces of conductors", "what_changes": "the face", "about": "These values are gathered from the members' own records, and the series may have further members that aren't given here. A pair of members is compared in the methods that have both. The methods disagree on it if two put it in opposite orders, each by more than any stated margin, and it's otherwise too close to tell if one is within that margin. Signs are counted likewise. A percentage is null where the mean size is within the margin. Agreement between methods doesn't show that they're right.", "quantities": [{"quantity": "the reaction's energy, in eV", "methods_and_checks": ["Plane-wave PAW DFT. rev-vdW-DF2 made the structures and vibrations, from starts that learned potentials proposed, and r²SCAN+rVV10, optB88-vdW and RPBE are single points on those structures. optB88-vdW is close kin to rev-vdW-DF2, so their agreement shows little, and RPBE has no dispersion, so it binds large fragments too weakly. A star marks what is adsorbed. Each fragment is alone in its cell on a clean face, where a film that grows is crowded and rough. Energies are electronic, with no zero-point energy unless they say so. Against 9 binding energies of H, O and small molecules on Ru, Rh and Ir, derived from measurements, the mean absolute error was 0.33 eV (29% of the mean size) in rev-vdW-DF2, 0.49 (43%) in r²SCAN+rVV10, 0.33 (29%) in optB88-vdW and 0.29 (25%) in RPBE. In rev-vdW-DF2, all of them were too strong. RPBE's error is mostly that of NH₃ and two alkanes, which it binds too weakly or not at all. In rev-vdW-DF2, 7 differences between them of over 0.2 eV (0.61 on average) were 25% off, and 100% had the right sign. So rev-vdW-DF2 missed our pass mark (0.2 eV and 25%, with differences under 50% off and 85% right in sign). Trends between faces are barely tested. No measured case had a halogen, a precursor or a large ligand, or was on Mo or a compound. In all 26 whole reactions that were checked against tabulated enthalpies (of metal halides, carbonyls and RuO₄), all four methods put the way from the gaseous precursor to the film too far uphill, by a mean 1.6 to 1.9 eV a molecule (47% to 57% of the mean size). Their spread doesn't show this error, and how it's shared among the steps is unknown."], "members": [{"member": "MnP-type RhSi(011)", "rev-vdW-DF2": -1.02, "r²SCAN+rVV10": -1.01, "optB88-vdW": -1.02, "RPBE": -0.77}, {"member": "Rh(100)", "rev-vdW-DF2": -0.14, "r²SCAN+rVV10": -0.13, "optB88-vdW": -0.14, "RPBE": -0.19}, {"member": "Rh(111)", "note": "Rh(CO)2* has a ligand that touches its Rh only by another atom than the usual C, which is 2.59 Å away.", "rev-vdW-DF2": 0.36, "r²SCAN+rVV10": 0.27, "optB88-vdW": 0.47, "RPBE": 0.46}, {"member": "Rh(211)", "rev-vdW-DF2": -0.23, "r²SCAN+rVV10": -0.25, "optB88-vdW": -0.2, "RPBE": -0.37}], "agreement": {"margin": 0.05, "all methods but RPBE": {"on_each_member's_sign": {"agree": 4, "disagree": 0}, "on_each_pair's_order": {"agree": 6, "disagree": 0}}, "all methods": {"on_each_member's_sign": {"agree": 4, "disagree": 0}, "on_each_pair's_order": {"agree": 6, "disagree": 0}}, "r²SCAN+rVV10 against rev-vdW-DF2": {"on_each_member's_sign": {"agree": 4, "disagree": 0}, "on_each_pair's_order": {"agree": 6, "disagree": 0}, "mean_difference": -0.0225, "mean_absolute_difference_as_percent_of_the_mean_size": 7.4, "mean_absolute_difference_in_changes_between_members_as_percent_of_their_mean_size": 7.8}, "optB88-vdW against rev-vdW-DF2": {"on_each_member's_sign": {"agree": 4, "disagree": 0}, "on_each_pair's_order": {"agree": 6, "disagree": 0}, "mean_difference": 0.035, "mean_absolute_difference_as_percent_of_the_mean_size": 8.0, "mean_absolute_difference_in_changes_between_members_as_percent_of_their_mean_size": 8.5}, "RPBE against rev-vdW-DF2": {"on_each_member's_sign": {"agree": 4, "disagree": 0}, "on_each_pair's_order": {"agree": 6, "disagree": 0}, "mean_difference": 0.04, "mean_absolute_difference_as_percent_of_the_mean_size": 30.9, "mean_absolute_difference_in_changes_between_members_as_percent_of_their_mean_size": 31.2}}}, {"quantity": "the barrier, as the rise from the reactants to the highest of them, the top and the products, in eV", "methods_and_checks": ["Plane-wave PAW DFT. rev-vdW-DF2 made the structures and vibrations, from starts that learned potentials proposed, and r²SCAN+rVV10, optB88-vdW and RPBE are single points on those structures. optB88-vdW is close kin to rev-vdW-DF2, so their agreement shows little, and RPBE has no dispersion, so it binds large fragments too weakly. A star marks what is adsorbed. Each fragment is alone in its cell on a clean face, where a film that grows is crowded and rough. Energies are electronic, with no zero-point energy unless they say so. Against 15 barriers of small molecules on Ru, Rh, Ir and NiAl, derived from measurements (three are those of functionals that match molecular beams, one of them RPBE), the mean absolute error was 0.41 eV (46% of the mean size) in rev-vdW-DF2, 0.50 (55%) in r²SCAN+rVV10, 0.35 (39%) in optB88-vdW and 0.16 (18%) in RPBE. On average rev-vdW-DF2 put the 7 from the gas 0.56 eV (77%) too low, the 5 splittings on the surface 0.29 eV (31%) too low and the 3 recombinations 0.28 eV (22%) too high. In rev-vdW-DF2, 29 differences between them of over 0.2 eV (0.87 on average) were 58% off, and 86% had the right sign. So rev-vdW-DF2 missed our pass mark (0.2 eV and 25%, with differences under 50% off and 85% right in sign). RPBE met it. Trends between faces are barely tested. No measured case had a halogen, a precursor or a large ligand, or was on Mo or a silicide. In all 26 whole reactions that were checked against tabulated enthalpies (of metal halides, carbonyls and RuO₄), all four methods put the way from the gaseous precursor to the film too far uphill, by a mean 1.6 to 1.9 eV a molecule (47% to 57% of the mean size). Their spread doesn't show this error, and how it's shared among the steps is unknown."], "members": [{"member": "MnP-type RhSi(011)", "note": "On the lowest proposed path DFT couldn't converge this step's saddle, so the barrier is only an estimate, which may be too high or too low.", "rev-vdW-DF2": 0.07, "r²SCAN+rVV10": 0.08, "optB88-vdW": 0.04, "RPBE": 0.05}, {"member": "Rh(100)", "rev-vdW-DF2": 0.44, "r²SCAN+rVV10": 0.46, "optB88-vdW": 0.41, "RPBE": 0.38}, {"member": "Rh(111)", "note": "The reactants are still whole on both sides of this saddle, so it only changes how they're bound. Rh(CO)2* has a ligand that touches its Rh only by another atom than the usual C, which is 2.59 Å away.", "rev-vdW-DF2": 1.0, "r²SCAN+rVV10": 1.09, "optB88-vdW": 1.01, "RPBE": 0.9}, {"member": "Rh(211)", "note": "The Rh–O distance is already 2.46 Å in the minimum before this saddle, which is past what counts as a bond. ", "rev-vdW-DF2": 0.62, "r²SCAN+rVV10": 0.65, "optB88-vdW": 0.56, "RPBE": 0.61}], "agreement": {"margin": 0.05, "all methods but RPBE": {"on_each_member's_sign": {"agree": 3, "disagree": 0, "too_close_to_tell": 1}, "on_each_pair's_order": {"agree": 6, "disagree": 0}}, "all methods": {"on_each_member's_sign": {"agree": 3, "disagree": 0, "too_close_to_tell": 1}, "on_each_pair's_order": {"agree": 6, "disagree": 0}}, "r²SCAN+rVV10 against rev-vdW-DF2": {"on_each_member's_sign": {"agree": 4, "disagree": 0}, "on_each_pair's_order": {"agree": 6, "disagree": 0}, "mean_difference": 0.0375, "mean_absolute_difference_as_percent_of_the_mean_size": 7.0, "mean_absolute_difference_in_changes_between_members_as_percent_of_their_mean_size": 8.4}, "optB88-vdW against rev-vdW-DF2": {"on_each_member's_sign": {"agree": 3, "disagree": 0, "too_close_to_tell": 1}, "on_each_pair's_order": {"agree": 6, "disagree": 0}, "mean_difference": -0.0275, "mean_absolute_difference_as_percent_of_the_mean_size": 6.1, "mean_absolute_difference_in_changes_between_members_as_percent_of_their_mean_size": 7.1}, "RPBE against rev-vdW-DF2": {"on_each_member's_sign": {"agree": 3, "disagree": 0, "too_close_to_tell": 1}, "on_each_pair's_order": {"agree": 6, "disagree": 0}, "mean_difference": -0.0475, "mean_absolute_difference_as_percent_of_the_mean_size": 8.9, "mean_absolute_difference_in_changes_between_members_as_percent_of_their_mean_size": 10.4}}}]}